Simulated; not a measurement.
{"formula": "La3Ga4Ge4", "space_group": "Immm", "property": "plasma frequency and Fermi velocity", "method": {"name": "r²SCAN", "program": "The DFT code and BoltzTraP2 26.3.1", "known_error": "In our tests on 28 metals, its plasma frequencies missed the measured ones by 13% in the median and were mostly too high, most of all in the magnets Fe and FeSn, at 1.7 and 2.6 times the measured."}, "notes": ["BoltzTraP2 interpolated the bands from 2568 irreducible k-points. The sums over the Fermi surface are at 300 K, without spin–orbit coupling. The plasma frequency is Drude's, unscreened. All electrons are taken to have one mean free path λ, which isn't calculated. Correlations that make electrons heavier are left out."], "caution": "The crystal's structure or ground state is in some doubt; see the notes after the results.", "structure": {"cell": {"a": 4.186, "b": 4.469, "c": 26.609}, "sites": [["La", "2a", 0, 0, 0], ["La", "4j", 0.5, 0, 0.1434], ["Ga", "4i", 0, 0, 0.2475], ["Ga", "4j", 0.5, 0, 0.4036], ["Ge", "4i", 0, 0, 0.4523], ["Ge", "4j", 0.5, 0, 0.3083]], "relaxed_in": "r²SCAN", "starting_structure": "a calculated one from the Alexandria database"}, "values": {"plasma_frequency_eV": 3.79, "rms_fermi_velocity_1e5_m_per_s": 5.28, "resistivity_times_mean_free_path_1e-16_ohm_m2": 20.2, "lowest_plasma_frequency_eV": 3.54, "highest_plasma_frequency_eV": 4.11, "resistivity_times_mean_free_path_along_best_axis_1e-16_ohm_m2": 19.1, "resistivity_times_mean_free_path_along_worst_axis_1e-16_ohm_m2": 22.6}, "ground_state": {"method": "r²SCAN", "program": "dft", "energy_above_hull_meV_per_atom": 111, "magnetic_order": "none"}, "notes_on_the_results": {"notes": ["The plasma frequency is 4.11 eV along c, 3.68 along a and 3.54 along b, with a root mean square of 3.79. On their own k-mesh, these sums have 0.44 states per eV and atom at the Fermi level.", "The resistivity times λ is 19.1 × 10⁻¹⁶ Ω m² along c, 19.4 along a and 22.6 along b, with a harmonic mean of 20.2.", "The remaining notes are on the crystal's structure and ground state.", "Another structure of this formula, one from Alexandria in space group P2/m, lies 100 meV per atom below the crystal."]}, "run_times": {"this_property": ["r²SCAN single point with band energies, 10 runs (11 atoms, 200 k-points): from 20 s (bands at 67 k-points) to 74 s (bands at 1,284 k-points) on 16 vCPUs (Intel Xeon), summing to 5.7 min.", "BoltzTraP2, band interpolation and Boltzmann transport, 5 runs (11 atoms, 6 bands): from 3 s (67 irreducible k-points) to 34 s (2,568 irreducible k-points) on 4 vCPUs (Intel Xeon), summing to 54 s.", "Together these used 95 vCPU-minutes."]}}